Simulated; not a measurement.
{"formula": "Co2Ni3Pt4", "space_group": "C2/m", "property": "relaxed structure and formation energy", "method": {"name": "r²SCAN", "program": "dft", "known_error": "On magnetic metals in our tests, it missed measured formation enthalpies by 0.08 eV per atom and volumes by 2% on average. Its competing phases and elements may have used any of our builds. Put on one zero, their energies agreed within 0.13 meV per atom in nine of ten, but about one magnetic run in fifty ended in another state."}, "notes": ["A learned potential took the relaxation's first steps, and DFT finished it. No distortion of lower symmetry was looked for, except any that an order of spins or orbitals brings, so the crystal may be unstable against one.", "The values with spin–orbit coupling rest on a further run, with no atom moved and the spins started along c. All the others leave it out.", "The hull is built from a list of measured and predicted phases of these elements, in the same method. Most of those were relaxed by a learned potential and then loosely by DFT, which in a few left the potential's cell as it was.", "In our tests the cohesive energies of 22 transition metals missed by 0.4 eV per atom on average, and a compound carries its elements' errors in proportion.", "The states at the Fermi level are averaged over about 0.1 eV.", "A label such as Ni1 counts that element's sites, in the structure's order.", "The formation energy is relative to ferromagnetic fcc Co (lower in r²SCAN than its usual form), ferromagnetic fcc Ni and fcc Pt.", "Our list of phases has no other structure of this formula, so none was compared.", "r²SCAN puts the magnetic metals Cr, Fe and Co too low in energy beside many of their compounds, so one that has been made can seem unstable, most of all where that element is among its competing phases. In our tests, the formation energies of CoSb, Co₂P, Zr₂Co, HfCo₂, FeGe, FeSi and Cr₃Si lay about 0.1 to 0.2 eV per atom above measured ones, but those of Pt's alloys with Cr or Fe (CrPt₃, FePt, FePt₃ and Fe₃Pt) lay about as far below.", "r²SCAN can give a metal moments that are too large, or that the real one lacks, and can choose the wrong order."], "structure": {"cell": {"a": 13.624, "b": 2.682, "c": 7.158, "beta": 116.02}, "sites": [["Co", "4i", 0.3248, 0, 0.0058], ["Ni", "2a", 0, 0, 0], ["Ni", "4i", 0.148, 0, 0.6753], ["Pt", "4i", 0.1886, 0, 0.3131], ["Pt", "4i", 0.4874, 0, 0.68]], "relaxed_in": "r²SCAN", "before_relaxation": {"source": "a calculated one from the Alexandria database", "space_group": "C2/m", "cell": {"a": 13.762, "b": 2.692, "c": 7.192, "beta": 115.65}, "sites": [["Co", "4i", 0.3259, 0, 0.0063], ["Ni", "2a", 0, 0, 0], ["Ni", "4i", 0.1488, 0, 0.6774], ["Pt", "4i", 0.1879, 0, 0.3139], ["Pt", "4i", 0.4865, 0, 0.6783]]}}, "values": {"formation_energy_eV_per_atom": -0.086, "energy_above_hull_meV_per_atom": 47, "cohesive_energy_eV_per_atom": 5.21, "band_gap_eV": 0.0, "states_at_fermi_level_per_eV_per_atom": 0.76, "unenhanced_sommerfeld_coefficient_mJ_per_K2_per_mol_of_atoms": 1.79, "density_g_per_cm3": 15.18, "volume_Å3_per_atom": 13.06, "magnetic_order": "ferromagnetic", "kind_of_order_is_decided_in_this_method": true, "net_moment_μB_per_formula_unit": 8.05, "formation_energy_with_spin_orbit_eV_per_atom": -0.077, "band_gap_with_spin_orbit_eV": 0.0, "states_at_fermi_level_with_spin_orbit_per_eV_per_atom": 0.8, "dimensions_of_bonding": 3, "is_polar": false, "nearest_neighbours_Å": {"Co–Co": 2.41, "Co–Ni": 2.53, "Co–Pt": 2.56, "Ni–Pt": 2.56}, "neighbours": {"Co": "4 Co (2 at 2.41 and 2 at 2.68 Å), 5 Ni (3 at 2.53 and 2 at 2.75 Å) and 3 Pt (1 at 2.56 and 2 at 2.58 Å) [cuboctahedron]", "Ni1": "6 Pt (2 at 2.56 and 4 at 2.59 Å), 2 Ni at 2.68 Å and 4 Co at 2.75 Å [cuboctahedron]", "Ni2": "3 Co at 2.53 Å, 7 Pt at 2.57 to 2.88 Å and 2 Ni at 2.68 Å [anticuboctahedron]", "Pt1": "4 Ni (1 at 2.56, 2 at 2.57 and 1 at 2.88 Å), 2 Co at 2.58 Å and 6 Pt (2 at 2.68, 2 at 2.77 and 2 at 2.80 Å) [anticuboctahedron]", "Pt2": "1 Co at 2.56 Å, 6 Ni (2 at 2.58, 2 at 2.59 and 2 at 2.75 Å) and 5 Pt (2 at 2.68, 1 at 2.74 and 2 at 2.77 Å) [anticuboctahedron]"}, "lowest_mixture_of_other_formulas": [{"formula": "Co2Ni3Pt5", "space_group": "C2/m", "share_of_atoms": 0.556, "formation_energy_eV_per_atom": -0.14, "structure_is_from": "Alexandria"}, {"formula": "NiPt", "space_group": "P4/mmm", "share_of_atoms": 0.222, "formation_energy_eV_per_atom": -0.132, "structure_is_from": "the Materials Project"}, {"formula": "Co2NiPt", "space_group": "Cmcm", "share_of_atoms": 0.222, "formation_energy_eV_per_atom": -0.117, "structure_is_from": "our own calculations"}], "energy_above_that_mixture_meV_per_atom": 47}, "run_times": {"relaxation_and_ground_state": ["The learned potential PET-OMat, first guess at the structure, which DFT may not use (9 atoms): 9 s on 4 vCPUs (AMD EPYC).", "r²SCAN single point, 2 runs (9 atoms): 13 s (80 k-points, spin-polarised) and 15 s (320 k-points, light settings) on 4 vCPUs (AMD EPYC).", "r²SCAN single point, 30 runs (spin-polarised): from 10 s (9 atoms, 320 k-points, light settings) to 2.9 min (36 atoms, 240 k-points) on 16 vCPUs (AMD EPYC), summing to 17 min.", "r²SCAN relaxation, 6 runs (spin-polarised): from 24 s (9 atoms, 405 k-points, 5 steps) to 94 s (18 atoms, 175 k-points, 6 steps) on 16 vCPUs (AMD EPYC), summing to 5.7 min.", "r²SCAN single point, 3 runs (18 atoms, spin-polarised, light settings): from 43 s (192 k-points) to 4.1 min (160 k-points) on 16 vCPUs (AMD EPYC), summing to 5.7 min.", "r²SCAN single point with band energies (9 atoms, 960 k-points, bands at 477 k-points, spin-polarised): 65 s on 16 vCPUs (AMD EPYC).", "r²SCAN single point with density of states (9 atoms, 180 k-points, 1,440-point k-mesh for the density of states, spin-polarised): 19 s on 16 vCPUs (AMD EPYC).", "r²SCAN+SOC single point with density of states (9 atoms, 180 k-points, 1,440-point k-mesh for the density of states): 78 s on 16 vCPUs (AMD EPYC).", "Together these used 8.4 vCPU-hours."]}}